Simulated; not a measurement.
{"title": "Cr dissolved in RuTi", "series": ["Cr in intermetallic compounds, on a host atom's site", "Guests in RuTi, on the Ru site", "Guests in RuTi, on the Ti site"], "method": "Plane-wave PAW DFT in our DFT code, in a neutral periodic cell of the ideal crystal, of fixed size, at 0 K, with no zero-point energy or spin–orbit coupling. The learned potential PET-OMat-S 1.0 proposed starting structures, and gives none of the values. r²SCAN relaxed them with quicker settings: a 2×2×2 k-mesh, a smearing of 0.2 eV, coarser grids, larger cores for a host's late metals, and plane waves that fade out around 390 eV. r²SCAN's energies are single points at those structures, on a 5×5×5 mesh (interpolated from a coarser one) with that cutoff at 510 eV and a search for lower electronic and magnetic states, and are extrapolated from a smearing of 0.1 eV to none. PBEsol, RPBE and optB86b-vdW gave single points on the coarse mesh, with spin only where r²SCAN has moments and with those structures stretched to each one's own lattice, and take r²SCAN's correction for the mesh.", "definitions": "A solution energy is that of putting one guest atom in the crystal, and is positive where that costs energy. The guest comes from body-centred cubic Cr, begun antiferromagnetic, whose atoms' moments, in μB, are 2.5 in r²SCAN, 0.0 in PBEsol, 1.4 in RPBE and 0.8 in optB86b-vdW. A removed host atom goes to a reservoir at either of two limits. Each is where the host meets that pure element (hexagonal close-packed Ru; hexagonal close-packed Ti) or, if that comes first, where the other element's vacancies cost nothing. Each method has its own limits, which are named as in r²SCAN. These are outer bounds, which ignore antisites, the host's other compounds and any that the guest would form. A relaxation volume is by how much the defect would swell a free crystal, from the cell's pressure. The strain energy is roughly what that swelling would take off the solution energy, and hasn't been taken off. A route's highest saddle includes the making of any vacancy, and so is its activation energy in equilibrium, along its easiest direction. Routes and sites that aren't listed aren't compared, and may be lower.", "known_errors": "These solution energies haven't been checked against measurements. In compounds, activation energies were on average 51% off the measured ones, and 9 of 10 were too high. That misses our mark for the values. In tests, a final mesh 1.6 times as dense moved 9 solution energies by 0.03 eV on average (0.9% of their size, and 0.06 eV at most). Cells of twice the size moved 15 solution energies by 0.05 eV on average (1.4% of their size, and 0.19 eV at most). VASP in our DFT code's place moved 9 solution energies by 0.01 eV on average (0.3% of their size, and 0.03 eV at most).", "doubts": ["Some of these results are doubtful; see the notes after them."], "host": {"name": "RuTi", "structure": "CsCl type", "space_group": "Pm-3m (221)", "r²SCAN lattice constants, Å": [3.066, 3.066, 3.066], "r²SCAN bulk modulus, GPa": 229, "supercell": "108 sites, at least 13.01 Å from their images", "formation energy, eV per atom": {"r²SCAN": -0.85, "PBEsol": -0.75, "RPBE": -0.74, "optB86b-vdW": -0.76}, "r²SCAN mean Bader charges, e": {"Ru": -1.45, "Ti": 1.45}, "r²SCAN chemical potentials, in eV from the pure elements'": {"Ru-rich": {"Ru": 0.0, "Ti": -1.7}, "Ti-rich": {"Ru": -1.7, "Ti": 0.0}}}, "sites": {"on the Ru site": {"solution energy, eV": {"against pure Ru": {"r²SCAN": 1.61, "PBEsol": 1.1, "RPBE": 1.17, "optB86b-vdW": 1.05}, "Ru-rich": {"r²SCAN": 1.61, "PBEsol": 1.1, "RPBE": 1.17, "optB86b-vdW": 1.05}, "Ti-rich": {"r²SCAN": -0.08, "PBEsol": -0.41, "RPBE": -0.32, "optB86b-vdW": -0.48}}, "agreement": "r²SCAN, PBEsol, RPBE and optB86b-vdW put its value against pure Ru from 1.05 to 1.61 eV, a spread of 35% of r²SCAN's value.", "in r²SCAN": {"guest's nearest atoms' distances, Å": {"Ti": [2.61, 2.61, 2.62, 2.62, 2.62, 2.62, 2.62, 2.62], "Ru": [3.07, 3.07, 3.07, 3.07, 3.08, 3.08]}, "guest's Bader charge, e": -0.49, "guest's Bader volume, Å³": 14.7, "guest's moment, μB": 0.0, "relaxation volume, Å³": -1.6, "those distances in the perfect crystal, Å": {"Ti": [2.66, 2.66, 2.66, 2.66, 2.66, 2.66, 2.66, 2.66], "Ru": [3.07, 3.07, 3.07, 3.07, 3.07, 3.07]}, "guest's distance from the site, Å": 0.0, "largest move of a host atom, Å": 0.04, "strain energy of the fixed cell, eV": 0.0, "atoms around the guest (x y z from it, Å)": "Ti -1.51 -1.51 1.51; Ti -1.51 -1.51 -1.51; Ti 1.51 -1.51 1.51; Ti -1.51 1.51 1.51; Ti -1.51 1.51 -1.51; Ti 1.51 -1.51 -1.51; Ti 1.51 1.51 -1.51; Ti 1.51 1.51 1.51; Ru -3.07 0.00 0.00; Ru 0.00 0.00 -3.07; Ru 0.00 -3.07 0.00; Ru 0.00 0.00 3.07; Ru 0.00 3.08 0.00; Ru 3.08 0.00 0.00"}}, "on the Ti site": {"solution energy, eV": {"against pure Ti": {"r²SCAN": 2.06, "PBEsol": 2.14, "RPBE": 1.92, "optB86b-vdW": 2.08}, "Ru-rich": {"r²SCAN": 0.36, "PBEsol": 0.63, "RPBE": 0.43, "optB86b-vdW": 0.55}, "Ti-rich": {"r²SCAN": 2.06, "PBEsol": 2.14, "RPBE": 1.92, "optB86b-vdW": 2.08}}, "agreement": "r²SCAN, PBEsol, RPBE and optB86b-vdW put its value against pure Ti from 1.92 to 2.14 eV, a spread of 11% of r²SCAN's value.", "in r²SCAN": {"guest's nearest atoms' distances, Å": {"Ru": [2.66, 2.66, 2.66, 2.66, 2.66, 2.66, 2.66, 2.66], "Ti": [3.03, 3.03, 3.03, 3.03, 3.03, 3.03]}, "guest's Bader charge, e": 0.76, "guest's Bader volume, Å³": 10.7, "guest's moment, μB": 2.42, "relaxation volume, Å³": -2.0, "those distances in the perfect crystal, Å": {"Ru": [2.66, 2.66, 2.66, 2.66, 2.66, 2.66, 2.66, 2.66], "Ti": [3.07, 3.07, 3.07, 3.07, 3.07, 3.07]}, "guest's distance from the site, Å": 0.0, "largest move of a host atom, Å": 0.04, "strain energy of the fixed cell, eV": 0.0, "atoms around the guest (x y z from it, Å)": "Ru -1.53 -1.53 1.53; Ru 1.53 -1.53 -1.53; Ru -1.53 -1.53 -1.53; Ru -1.53 1.53 1.53; Ru 1.53 1.53 -1.53; Ru 1.53 1.53 1.53; Ru 1.53 -1.53 1.53; Ru -1.53 1.54 -1.53; Ti 0.00 -3.03 0.00; Ti -3.03 0.00 0.00; Ti 0.00 3.03 0.00; Ti 3.03 0.00 0.00; Ti 0.00 0.00 3.03; Ti 0.00 0.00 -3.03"}}}, "compared": {"Ru-rich": {"lowest of these sites": {"r²SCAN": "Ti site", "PBEsol": "Ti site", "RPBE": "Ti site", "optB86b-vdW": "Ti site"}, "each route's highest saddle over the guest on its lowest site, eV": {"by Ru vacancies": {"r²SCAN": 8.42, "PBEsol": 7.43, "RPBE": 7.21, "optB86b-vdW": 7.31}, "by Ti vacancies": {"r²SCAN": 4.76, "PBEsol": 4.83, "RPBE": 4.31, "optB86b-vdW": 4.47}}, "lowest of these routes": {"r²SCAN": "by Ti vacancies", "PBEsol": "by Ti vacancies", "RPBE": "by Ti vacancies", "optB86b-vdW": "by Ti vacancies"}}, "Ti-rich": {"lowest of these sites": {"r²SCAN": "Ru site", "PBEsol": "Ru site", "RPBE": "Ru site", "optB86b-vdW": "Ru site"}, "each route's highest saddle over the guest on its lowest site, eV": {"by Ru vacancies": {"r²SCAN": 5.47, "PBEsol": 5.45, "RPBE": 5.0, "optB86b-vdW": 5.28}, "by Ti vacancies": {"r²SCAN": 8.6, "PBEsol": 8.88, "RPBE": 8.02, "optB86b-vdW": 8.55}}, "lowest of these routes": {"r²SCAN": "by Ru vacancies", "PBEsol": "by Ru vacancies", "RPBE": "by Ru vacancies", "optB86b-vdW": "by Ru vacancies"}}}, "notes_on_the_results": {"doubts": ["The route by Ru vacancies has doubts, which its own record lists.", "The route by Ti vacancies has doubts, which its own record lists."]}, "run_times": ["r²SCAN relaxation of the perfect supercell, in our DFT code (108 atoms): 68 s on 16 vCPUs (AMD EPYC).", "r²SCAN single points at the full cutoff, on the fine mesh with a search for lower electronic states, and on the coarse mesh, in our DFT code (108 atoms): 688 s on 32 vCPUs (AMD EPYC).", "single points in PBEsol, RPBE, optB86b-vdW, in our DFT code (108 atoms): 341 s on 8 vCPUs (Intel Xeon).", "relaxations of a reference crystal or molecule in each functional, in our DFT code, 8 runs (2 atoms): 7 to 24 s each on 8 vCPUs (AMD EPYC).", "a search for single sites' forms with the learned potential PET-OMat-S 1.0, which only proposes structures, 2 runs (108 atoms): 45 to 50 s each on 4 vCPUs (AMD EPYC).", "r²SCAN relaxations of one site, in our DFT code, 2 runs (108 atoms): 315 to 437 s each on 8 vCPUs (AMD EPYC 9755).", "r²SCAN single points at the full cutoff, on the fine mesh with a search for lower electronic states, and on the coarse mesh, in our DFT code, 2 runs (108 atoms): 38 to 53 s each on one H100.", "single points in PBEsol, RPBE, optB86b-vdW, in our DFT code, 2 runs (108 atoms): 20 to 31 s each on one H100."]}